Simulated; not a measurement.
{"formula": "MgZnSe2", "space_group": "P-4m2", "property": "thermal expansion", "method": {"name": "the quasi-harmonic approximation to first order (Grüneisen's relation), by finite displacements in r²SCAN+rVV10", "program": "The DFT code for the forces and stresses, with our own scripts for the phonons and their sums", "known_error": "In our test of r²SCAN on 31 insulators without moments, mostly simple and all bonded in three dimensions, the mean coefficient near 300 K was typically 9% from the measured one, and nine in ten were within 20%, while the seven whose axes were compared, all uniaxial, were typically 1 × 10⁻⁶/K off along an axis and 4 at worst, which a crystal that expands more may exceed."}, "notes": ["The phonons are frozen waves at 8 special wavevectors, in supercells of up to 24 atoms, with the crystal pulled and pushed by up to 0.8%.", "The modes and the stiffness are kept as at 0 K, so above 300 K a real crystal's coefficient usually rises further than these do.", "The full quasi-harmonic approximation, which lets the crystal soften as it swells and here, as a simplification, takes each frequency as a straight line in the strain, tends to overshoot in insulators.", "The listed modes are at the volume of 0 K, and their Grüneisen parameters are for pressure from all sides. A single mode's is less sure than a group's, above all at a low frequency.", "Left out are defects, melting and other changes of phase, and any anharmonicity beyond the modes' shift with strain.", "A mean coefficient is over the directions, and at one temperature unless a range is named. The bulk moduli are Reuss's bound. Those at 0 and 300 K are the static lattice's at those temperatures' volumes, so they have only the softening that comes from swelling. The modes are grouped by frequency, and their Grüneisen parameters are weighted by heat capacity. Those, the thermal pressures and any compliances are at the volume of 0 K with zero-point motion, and the mean coefficient is the thermal pressure over three times the modulus there.", "Wavevectors q are in the reciprocal axes of the conventional cell.", "The remaining notes are on the crystal's structure and ground state.", "The gap in r²SCAN+rVV10 is typically 20 to 30% too narrow, by our tests."], "caution": "The crystal's structure or ground state is in some doubt; see the notes after the results.", "values": {"mean_linear_expansion_at_300_K_1e-6_per_K": 6.2, "expansion_by_axis_at_300_K_1e-6_per_K": {"a": 7.1, "b": 7.1, "c": 4.4}, "thermal_pressure_by_axis_at_300_K_MPa_per_K": {"a": 1.1, "b": 1.1, "c": 1.0}, "compliances_at_0_K_per_TPa": {"S11 + S12": 16.1, "S13": -10.1, "S33": 25.6}, "mean_linear_expansion_by_temperature_1e-6_per_K": {"100 K": 2.0, "200 K": 5.2, "300 K": 6.2, "400 K": 6.6, "500 K": 6.8, "700 K": 7.0, "1000 K": 7.1, "1300 K": 7.1}, "mean_linear_expansion_from_300_to_1000_K_1e-6_per_K": 6.9, "fully_quasi_harmonic_expansion_at_300_K_1e-6_per_K": 6.4, "mean_gruneisen_parameter_at_300_K": 0.68, "mean_frequency_by_third_of_the_modes_cm-1": {"lowest": 72, "middle": 173, "highest": 276}, "gruneisen_parameter_by_third_of_the_modes": {"lowest": -0.8, "middle": 1.4, "highest": 1.5}, "part_of_mean_expansion_by_third_of_the_modes_1e-6_per_K": {"lowest": -2.5, "middle": 4.3, "highest": 4.4}, "thermal_pressure_at_300_K_MPa_per_K": 1.1, "zero_point_swelling_percent_of_volume": 0.44, "volume_at_300_K_Å3_per_atom": 24.38, "density_at_300_K_g_per_cm3": 4.22, "static_bulk_modulus_GPa": 58, "bulk_modulus_at_0_K_GPa": 58, "bulk_modulus_at_300_K_GPa": 57, "heat_capacity_at_constant_pressure_at_300_K_J_per_K_mol_atoms": 23.3, "specific_heat_at_300_K_J_per_g_K": 0.377, "calculated_wavevectors": [{"at": "q = (1/6, 0, 1/6)", "percent_of_zone": 14.8, "modes_as_cm-1_and_gruneisen_parameter": [[31, -1.1], [33, -0.7], [74, -1.5], [74, 0.7], [95, -0.4], [170, 1.22], [196, 2.06], [197, 1.65], [218, 1.54], [283, 1.63], [294, 1.48], [326, 1.22]]}, {"at": "q = (1/6, 0, 1/2)", "percent_of_zone": 7.4, "modes_as_cm-1_and_gruneisen_parameter": [[50, -1.4], [63, -0.3], [70, -1.0], [71, -0.3], [122, 0.8], [136, 1.2], [195, 2.07], [197, 1.98], [223, 1.21], [282, 1.64], [287, 1.59], [333, 1.19]]}, {"at": "q = (1/2, 0, 1/6)", "percent_of_zone": 7.4, "modes_as_cm-1_and_gruneisen_parameter": [[54, -1.4], [65, -1.4], [78, -0.5], [89, -0.1], [151, 0.8], [158, 1.0], [195, 2.07], [199, 1.68], [209, 1.73], [282, 1.64], [301, 1.35], [303, 1.56]]}, {"at": "R", "percent_of_zone": 3.7, "modes_as_cm-1_and_gruneisen_parameter": [[50, -1.8], [55, -1.6], [57, -1.4], [59, -1.8], [170, 0.59], [176, 0.75], [195, 2.06], [197, 1.88], [201, 1.76], [283, 1.62], [299, 1.61], [307, 1.35]]}, {"at": "q = (1/3, 1/6, 1/6)", "percent_of_zone": 29.6, "modes_as_cm-1_and_gruneisen_parameter": [[60, -0.9], [66, -0.3], [80, -0.8], [100, -0.3], [130, 0.9], [166, 1.1], [190, 1.8], [197, 1.94], [216, 1.68], [285, 1.59], [294, 1.6], [309, 1.32]]}, {"at": "q = (1/3, 1/6, 1/2)", "percent_of_zone": 14.8, "modes_as_cm-1_and_gruneisen_parameter": [[59, -1.4], [61, -1.0], [76, -0.3], [92, -0.3], [150, 0.9], [156, 0.9], [192, 1.96], [200, 1.85], [213, 1.58], [287, 1.58], [294, 1.65], [305, 1.36]]}, {"at": "q = (1/2, 1/3, 1/6)", "percent_of_zone": 14.8, "modes_as_cm-1_and_gruneisen_parameter": [[70, -1.3], [76, -1.4], [86, -0.7], [97, -0.7], [167, 1.1], [167, 1.3], [194, 2.11], [197, 1.69], [207, 1.68], [289, 1.85], [298, 1.4], [300, 1.37]]}, {"at": "q = (1/2, 1/3, 1/2)", "percent_of_zone": 7.4, "modes_as_cm-1_and_gruneisen_parameter": [[73, -0.8], [83, -0.8], [95, -0.4], [109, -0.5], [162, 1.0], [167, 1.2], [192, 1.83], [194, 1.69], [207, 1.84], [288, 1.68], [294, 1.66], [294, 1.47]]}]}, "structure": {"cell": {"a": 4.08, "c": 5.817}, "sites": [["Mg", "1a", 0, 0, 0], ["Zn", "1c", 0.5, 0.5, 0.5], ["Se", "2g", 0, 0.5, 0.2629]], "relaxed_in": "r²SCAN+rVV10", "starting_structure": "an ordered model of a disordered alloy, made by putting other elements into a structure from the Materials Project or the Crystallography Open Database and relaxing it with the learned potential PET-OMat"}, "ground_state": {"method": "r²SCAN+rVV10", "program": "dft", "energy_above_hull_meV_per_atom": 30, "magnetic_order": "none"}, "notes_on_the_results": {"notes": ["As a check, a set that samples the zone more coarsely (2 special wavevectors, in supercells of up to 16 atoms) gives a mean coefficient of 5.9 × 10⁻⁶/K and a mean Grüneisen parameter of 0.64. Along an axis the two sets' coefficients differ by up to 0.4 × 10⁻⁶/K. Both sets were chosen by the learned potentials PET-OMAD and PET-MAD, which give 6.5 and 7.4 × 10⁻⁶/K for the mean coefficient, on structures that the potentials relaxed and DFT didn't.", "In the coarser set of wavevectors, the Grüneisen parameters of the groups of modes differ by up to 0.14, and their mean frequencies by up to 1%.", "Modes with a negative Grüneisen parameter, which stiffen as the crystal swells, take 2.6 × 10⁻⁶/K from the mean coefficient, which is 29% of what the rest adds. In the coarser set that share is 33%. They lie at 68 cm⁻¹ on average, with 58% of their kinetic energy on Se.", "In DFT the crystal has no imaginary mode at the wavevectors that were calculated for these numbers, near the volume that zero-point motion gives it. It is stable throughout the zone in the learned potentials PET-OMAD, PET-MAD and PET-OMat, on structures that the potentials relaxed and DFT didn't.", "A separate calculation of its harmonic spectrum, by frozen waves, found no imaginary mode at its own wavevectors.", "The remaining notes are on the crystal's structure and ground state.", "Another structure of this formula, one from Alexandria in space group Pna2_1, lies 6 meV per atom below the crystal."]}, "run_times": {"this_property": ["The learned potential PET-OMAD, relaxation, and quasi-harmonic phonons in supercells (4-atom unit cell): 54 s on 4 vCPUs (Intel Xeon).", "The learned potential PET-MAD, relaxation, and quasi-harmonic phonons in supercells (4-atom unit cell): 83 s on 4 vCPUs (Intel Xeon).", "The learned potential PET-OMat, relaxation, and quasi-harmonic phonons in supercells (4-atom unit cell): 79 s on 4 vCPUs (AMD EPYC).", "r²SCAN+rVV10 single point, 28 runs: from 7 s (4 atoms, 216 k-points) to 36 s (8 atoms, 128 k-points) on 4 vCPUs, summing to 10 min.", "r²SCAN+rVV10 single point, 228 runs: from 15 s (16 atoms, 64 k-points) to 46 s (24 atoms, 48 k-points) on 16 vCPUs (AMD EPYC), summing to 1.8 h.", "Together these used 29 vCPU-hours."]}}